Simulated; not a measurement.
{"formula": "La2Cu2O2TeSe", "space_group": "P4mm", "property": "second-order optical susceptibility", "method": {"name": "r²SCAN perturbation theory to third order, for the electrons at low frequency with the ions held", "program": "The DFT code, with our own scripts for the figures over directions", "known_error": "In our tests on 17 crystals with gaps over 1.5 eV in r²SCAN, a main entry was typically 15% from the one measured with infrared light and at worst 3 times it, in NaNO₂, and small entries were far rougher."}, "notes": ["The response has local fields but no excitons, and keeps r²SCAN's own gap, which is about 1.6 eV on its k-mesh, though a mesh can miss the band edges.", "d is half of χ⁽²⁾, in Voigt's notation with x, y and z along a, b and c. Symmetry, and Kleinman's at low frequency, gives the entries that aren't listed, and all change sign in the inverted crystal.", "A powder's d is Kurtz and Perry's root mean square over orientations, which ignores phase matching. The largest d is a size, without its sign.", "Copper's filled 3d levels lie too high in r²SCAN, which often makes the gap far too narrow, so the electrons' response may be several times too large.", "The values leave out spin–orbit coupling.", "The remaining notes are on the crystal's structure and ground state.", "r²SCAN binds monovalent Cu in oxides too weakly against divalent Cu and the metal, by about 0.1 eV for each Cu atom in our test against measurement. So it makes Cu₂O unstable against CuO and Cu, though the real one is stable.", "r²SCAN puts Cu's and Ag's filled d levels too high, so such a compound's gap is typically 0.6 to 1.1 eV too narrow, and can close.", "With spin–orbit coupling a gap in r²SCAN is usually too narrow, so it needn't be nearer the real one than the gap without."], "structure": {"cell": {"a": 4.117, "c": 9.111}, "sites": [["La", "1a", 0, 0, 0], ["La", "1b", 0.5, 0.5, 0.2658], ["Cu", "2c", 0.5, 0, 0.6597], ["O", "2c", 0.5, 0, 0.134], ["Te", "1a", 0, 0, 0.4768], ["Se", "1b", 0.5, 0.5, 0.8172]], "relaxed_in": "r²SCAN", "starting_structure": "a calculated one from the Open Quantum Materials Database"}, "values": {"powder_d_pm_per_V": 2.75, "largest_d_with_pump_and_harmonic_polarised_alike_pm_per_V": 3.38, "light_polarised_for_that_d": "along c", "d_pm_per_V": {"d33": -3.38, "d31": 2.87}, "refractive_indices_for_light_polarised": {"across c": 2.822, "along c": 2.613}, "miller_ratio_pm_per_V": 0.01}, "ground_state": {"method": "r²SCAN", "program": "dft", "energy_above_hull_meV_per_atom": 9, "magnetic_order": "none"}, "notes_on_the_results": {"notes": ["Miller's ratio is the powder's d over the cube of the mean linear susceptibility. The run bounds its own numerical error at 0.01 pm/V in an entry of d."]}, "run_times": {"this_property": ["r²SCAN DFPT Raman tensors and χ⁽²⁾ with their ground state (8 atoms, 108 k-points, 500-point k-mesh for the density and further k-points of its own for the field's response): 2.6 min on 16 vCPUs (AMD EPYC)."]}}